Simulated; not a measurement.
{"material": "amorphous SiO₂/largely crystalline HfO₂ with an oxide layer of 75% Dy and 25% Sn", "family": "dipole layers between amorphous silica and largely crystalline hafnia", "design": {"dopant": "Dy", "codopant": "Sn", "share": 25}, "added_cations_1e14_per_cm2": {"Dy": 5.44, "Sn": 1.81}, "method": "Learned potentials made this structure. NEP89 quenched the two films, and PET-MAD relaxed them, and then, with every mass set to 25 u, melted the middle of the stack at 5000 K, held it at 3200 K for 4.5 ps, cooled it to 1400 K in 9 ps and then to 100 K, and relaxed it. r²SCAN in our DFT code at 500 eV (PAW, Γ point, dipole correction) then relaxed it for up to 12 steps, towards 0.12 eV/Å. Atoms tagged 0 stayed where the potentials put them, and those tagged 2 moved as one body. The undoped stacks' and crystalline oxides' values were calculated beforehand in our DFT code, with the same PAW files. A threshold shift is the vacuum step of a blank, which is the same stack with a layer of HfO₂, less this stack's. The learned potential is poor for open 4f shells, so it melted Y in place of Dy, and only the DFT relaxation tells the two apart. There Dy is trivalent, with its 4f electrons held in the core, so their levels are left out of the gap.", "check_against_measurements": "This method missed its check: for six elements, differences between mean shifts were 0.32 V off, where 0.25 was allowed and predicting no change gives 0.44. That supports a large change's direction, and not its size. The other quantities are unchecked. Measured with Dy alone, in other stacks: about −0.25 V from a 1 nm cap, of which an unknown share reached the interface (Van Elshocht et al., Journal of Vacuum Science and Technology B 27, 209, 2009). No measured shift was compared for Sn.", "limits": "There is no silicon channel, gate metal or fixed charge, and the layer was put at the interface by hand. The potentials have no explicit long-range electrostatics. PET-MAD's energies favour large dipoles more than r²SCAN's do, so it probably exaggerates differences between layers. The slab's free faces can set its gap. The melt's height is fixed by an assumed volume for each oxide, which the added thickness mostly repeats.", "note": "This is one small glass. Its step scatters from glass to glass by 0.6 to 1.2 V, depending on the layer, so only the mean of many is a prediction. A state's shares are as our DFT code divides it among the atoms, and another division would give other shares.", "caution": "Some of these results are doubtful; see the notes after them.", "zero_of_the_shifts": "The blank only adds HfO₂ to HfO₂, which should shift nothing, yet its vacuum step lies 0.26 ± 0.05 V from that of the stack with no layer, for an unknown cause. So the zero of these shifts is unsure by about that much, and those from the blank were mostly more negative than the measured ones. This layer's mean shift is negative from the blank and positive from the stack with no layer, so the calculation doesn't show which way it moves a threshold.", "threshold_shift_of_all_cells_V": {"mean": -0.245, "standard_error": 0.073, "cells": 123, "mean_from_the_stack_with_no_layer": 0.01}, "r2SCAN": {"vacuum_step_hafnia_less_silica_eV": -0.868, "slab_gap_eV": 3.874, "highest_filled_state_shares": {"O": 0.95, "Si": 0.0, "Hf": 0.05, "Dy": 0.0, "Sn": 0.0}, "lowest_empty_state_shares": {"O": 0.56, "Si": 0.02, "Hf": 0.09, "Dy": 0.06, "Sn": 0.27}, "threshold_shift_V": -0.626, "largest_force_left_eV_per_angstrom": 0.108, "dopants": {"Dy": {"effective_coordination_number": 5.11, "oxygen_bond_angstrom": 2.246, "share_of_its_oxygens_on_Si": 0.24, "share_of_its_oxygens_on_Hf": 0.72}, "Sn": {"effective_coordination_number": 5.16, "oxygen_bond_angstrom": 2.043, "share_of_its_oxygens_on_Si": 0.18, "share_of_its_oxygens_on_Hf": 0.64}}, "Si_O_Si_bridges": 44, "oxygens_on_one_Si": 8, "O_O_bonds": 0}, "HSE06_on_that_structure": {"vacuum_step_hafnia_less_silica_eV": -0.958, "slab_gap_eV": 4.99}, "structure_from_the_learned_potentials": {"cell_angstrom": [10.5, 10.5, 29.0], "elements": "O Si Si O O Si Si O O Si O O Si O O O O O Si O O O O O O O O O Si O O Si O O O Si Si O O O Si O O O Si O O Si O O Si Si Si O Si O O O O Si O O Si Si Si O Si Si O O O O Hf Hf O Hf Hf O O O Hf Hf O O O O O O O O O O Hf O O O Hf Hf Hf O O O O O O Hf O Hf O O O O O O O O O Hf Hf Hf O O O Hf O O O Hf O O Hf Hf Hf O O Hf O O Hf O O Hf O Hf O O O O O O Dy O O O O Sn Dy Sn Dy Dy O Dy O O Dy", "tags": "100010111110100100110000101010101110111100001000010111000110101000100110121112112212122212122221121221112221121211222221211111121211212222111122111111111111111111111", "positions_angstrom": [[10.147, 10.497, 9.991], [2.773, 7.508, 5.993], [5.548, 6.995, 6.798], [3.584, 1.217, 7.738], [2.556, 2.099, 9.996], [3.217, 6.475, 8.504], [10.468, 4.979, 10.502], [3.334, 3.0, 12.373], [5.648, 0.26, 11.714], [4.261, 9.894, 11.418], [8.319, 2.485, 9.13], [2.497, 7.604, 7.593], [6.866, 10.361, 15.105], [8.548, 8.969, 5.836], [0.393, 4.509, 6.572], [0.037, 9.006, 12.159], [6.854, 7.806, 7.31], [10.115, 5.268, 8.935], [3.767, 1.273, 9.313], [4.554, 8.326, 11.566], [9.142, 8.653, 8.406], [6.147, 5.694, 6.036], [2.276, 0.732, 5.606], [8.913, 0.657, 7.373], [1.4, 4.288, 10.824], [10.33, 0.14, 5.228], [10.276, 1.082, 12.536], [8.212, 4.478, 7.279], [9.803, 10.348, 11.6], [4.796, 1.503, 5.456], [9.254, 4.04, 11.071], [2.027, 4.667, 6.526], [3.14, 6.676, 10.103], [8.222, 10.08, 11.895], [5.16, 2.07, 9.677], [0.05, 9.358, 8.826], [5.35, 3.685, 9.472], [3.862, 10.263, 9.887], [3.264, 0.067, 12.469], [2.08, 7.639, 12.14], [6.69, 4.342, 6.736], [7.545, 0.778, 5.112], [4.416, 7.71, 5.841], [2.776, 3.269, 6.116], [7.135, 0.506, 11.164], [5.593, 3.934, 7.879], [2.401, 5.958, 5.558], [9.656, 5.201, 7.388], [9.346, 6.672, 6.777], [7.501, 2.061, 11.552], [8.824, 0.057, 5.841], [2.798, 3.432, 10.931], [0.727, 7.797, 11.295], [0.887, 8.307, 9.754], [1.202, 10.078, 5.933], [2.55, 5.073, 8.014], [4.798, 6.534, 8.158], [10.403, 6.406, 11.277], [4.012, 4.272, 10.147], [6.364, 1.635, 5.869], [6.678, 4.192, 10.268], [6.475, 1.238, 7.451], [7.971, 3.249, 10.524], [3.366, 1.736, 6.223], [7.773, 1.135, 8.435], [0.888, 9.844, 7.524], [3.516, 7.064, 11.649], [8.456, 7.984, 7.101], [6.737, 3.186, 5.624], [4.018, 6.041, 12.787], [7.274, 0.148, 9.602], [1.851, 8.677, 5.34], [8.286, 3.377, 19.764], [4.633, 2.164, 23.462], [6.318, 4.605, 20.282], [6.148, 5.608, 18.59], [10.036, 5.892, 18.345], [2.882, 1.015, 23.886], [3.853, 9.412, 17.678], [6.446, 5.291, 16.638], [2.88, 10.081, 22.359], [6.385, 10.079, 22.357], [9.902, 9.828, 20.327], [4.632, 3.416, 21.88], [3.401, 1.011, 15.172], [6.385, 8.707, 23.827], [9.883, 8.706, 23.838], [8.143, 8.668, 21.875], [6.441, 9.939, 20.115], [2.88, 6.268, 23.887], [1.02, 9.752, 18.138], [4.633, 0.692, 22.071], [9.88, 4.826, 22.363], [8.132, 5.944, 22.067], [6.383, 1.014, 23.885], [4.554, 4.081, 18.251], [8.17, 8.829, 19.763], [4.632, 7.414, 23.459], [6.674, 0.861, 18.287], [1.124, 8.668, 21.875], [8.135, 3.418, 21.878], [4.661, 1.224, 18.564], [6.629, 5.449, 14.23], [2.798, 4.497, 20.113], [1.131, 0.695, 22.07], [2.879, 4.827, 22.365], [4.631, 5.941, 22.072], [0.946, 8.588, 19.76], [6.613, 2.163, 19.88], [6.384, 3.456, 23.833], [2.781, 9.609, 20.176], [8.134, 0.695, 22.067], [5.018, 3.418, 14.869], [10.039, 4.653, 20.225], [1.131, 3.417, 21.883], [2.878, 8.707, 23.827], [6.382, 6.266, 23.886], [8.134, 2.162, 23.461], [6.382, 4.828, 22.362], [4.672, 5.644, 14.645], [4.633, 8.666, 21.875], [1.841, 2.059, 17.763], [2.739, 1.871, 20.108], [2.728, 0.453, 18.534], [6.795, 7.465, 19.07], [8.27, 9.992, 18.109], [9.815, 2.206, 19.437], [8.134, 7.414, 23.458], [1.045, 4.478, 17.966], [9.878, 3.454, 23.837], [6.935, 3.572, 15.632], [4.163, 9.347, 15.694], [1.129, 7.415, 23.46], [9.67, 7.444, 19.546], [9.879, 6.262, 23.888], [9.882, 10.076, 22.361], [9.882, 1.011, 23.888], [1.13, 5.943, 22.072], [4.576, 2.885, 19.838], [8.239, 4.924, 18.442], [5.543, 10.057, 14.205], [1.104, 3.119, 19.624], [2.882, 3.457, 23.838], [1.131, 2.161, 23.465], [2.373, 8.999, 15.096], [9.379, 7.034, 16.746], [4.381, 6.65, 18.71], [3.192, 5.205, 16.122], [7.917, 9.136, 15.233], [10.205, 0.222, 15.206], [9.843, 9.29, 16.691], [7.275, 2.492, 17.299], [7.455, 1.327, 14.61], [1.502, 6.913, 18.7], [1.023, 2.443, 14.58], [9.593, 1.924, 14.36], [2.542, 2.981, 15.936], [2.883, 5.462, 18.198], [1.637, 0.172, 13.987], [4.68, 1.653, 13.477], [5.122, 7.49, 15.422], [4.747, 8.565, 19.562], [6.063, 10.481, 16.537], [8.735, 3.624, 14.811], [7.419, 6.989, 15.514]]}, "structure_after_r2SCAN": {"cell_angstrom": [10.5, 10.5, 29.0], "elements": "O Si Si O O Si Si O O Si O O Si O O O O O Si O O O O O O O O O Si O O Si O O O Si Si O O O Si O O O Si O O Si O O Si Si Si O Si O O O O Si O O Si Si Si O Si Si O O O O Hf Hf O Hf Hf O O O Hf Hf O O O O O O O O O O Hf O O O Hf Hf Hf O O O O O O Hf O Hf O O O O O O O O O Hf Hf Hf O O O Hf O O O Hf O O Hf Hf Hf O O Hf O O Hf O O Hf O Hf O O O O O O Dy O O O O Sn Dy Sn Dy Dy O Dy O O Dy", "tags": "100010111110100100110000101010101110111100001000010111000110101000100110121112112212122212122221121221112221121211222221211111121211212222111122111111111111111111111", "positions_angstrom": [[10.145, 10.498, 9.964], [2.773, 7.508, 5.993], [5.548, 6.995, 6.798], [3.584, 1.217, 7.738], [2.546, 2.059, 9.997], [3.217, 6.475, 8.504], [10.456, 4.965, 10.5], [3.298, 2.973, 12.37], [5.638, 0.23, 11.63], [4.264, 9.847, 11.351], [8.31, 2.487, 9.126], [2.497, 7.604, 7.593], [6.836, 10.263, 14.911], [8.548, 8.969, 5.836], [0.393, 4.509, 6.572], [0.024, 8.995, 12.128], [6.854, 7.806, 7.31], [10.115, 5.268, 8.935], [3.763, 1.249, 9.309], [4.569, 8.28, 11.509], [9.142, 8.653, 8.406], [6.147, 5.694, 6.036], [2.276, 0.732, 5.606], [8.913, 0.657, 7.373], [1.378, 4.255, 10.807], [10.33, 0.14, 5.228], [10.252, 1.084, 12.445], [8.212, 4.478, 7.279], [9.786, 10.327, 11.559], [4.796, 1.503, 5.456], [9.229, 4.046, 11.066], [2.027, 4.667, 6.526], [3.096, 6.652, 10.087], [8.212, 10.038, 11.862], [5.152, 2.053, 9.672], [0.05, 9.358, 8.826], [5.33, 3.668, 9.468], [3.867, 10.218, 9.821], [3.25, 0.028, 12.373], [2.089, 7.669, 12.113], [6.69, 4.342, 6.736], [7.545, 0.778, 5.112], [4.416, 7.71, 5.841], [2.776, 3.269, 6.116], [7.135, 0.482, 11.138], [5.593, 3.934, 7.879], [2.401, 5.958, 5.558], [9.656, 5.201, 7.388], [9.346, 6.672, 6.777], [7.497, 2.033, 11.532], [8.824, 0.057, 5.841], [2.775, 3.402, 10.924], [0.73, 7.789, 11.277], [0.884, 8.297, 9.738], [1.202, 10.078, 5.933], [2.55, 5.073, 8.014], [4.798, 6.534, 8.158], [10.414, 6.393, 11.281], [3.984, 4.241, 10.131], [6.364, 1.635, 5.869], [6.653, 4.17, 10.275], [6.475, 1.238, 7.451], [7.954, 3.241, 10.524], [3.366, 1.736, 6.223], [7.773, 1.135, 8.435], [0.888, 9.844, 7.524], [3.5, 7.052, 11.612], [8.456, 7.984, 7.101], [6.737, 3.186, 5.624], [3.968, 5.966, 12.681], [7.29, 0.127, 9.579], [1.851, 8.677, 5.34], [8.249, 3.308, 19.499], [4.603, 2.094, 23.204], [6.303, 4.548, 20.021], [6.132, 5.559, 18.338], [10.007, 5.801, 18.048], [2.852, 0.946, 23.628], [3.837, 9.332, 17.474], [6.416, 5.259, 16.376], [2.85, 10.012, 22.1], [6.355, 10.01, 22.099], [9.871, 9.745, 20.072], [4.603, 3.347, 21.622], [3.383, 0.939, 15.052], [6.355, 8.637, 23.569], [9.853, 8.636, 23.58], [8.114, 8.599, 21.617], [6.407, 9.883, 19.857], [2.85, 6.198, 23.629], [1.007, 9.675, 17.887], [4.603, 0.622, 21.813], [9.85, 4.756, 22.105], [8.102, 5.875, 21.809], [6.354, 0.945, 23.627], [4.54, 4.016, 18.001], [8.135, 8.765, 19.514], [4.602, 7.345, 23.201], [6.637, 0.783, 18.077], [1.094, 8.599, 21.617], [8.105, 3.349, 21.62], [4.628, 1.181, 18.301], [6.601, 5.301, 13.97], [2.776, 4.437, 19.859], [1.102, 0.626, 21.812], [2.849, 4.758, 22.107], [4.601, 5.872, 21.814], [0.917, 8.523, 19.504], [6.578, 2.09, 19.661], [6.354, 3.387, 23.575], [2.751, 9.549, 19.931], [8.105, 0.626, 21.809], [4.988, 3.33, 14.781], [10.003, 4.608, 19.954], [1.101, 3.348, 21.625], [2.848, 8.638, 23.569], [6.352, 6.197, 23.628], [8.105, 2.092, 23.202], [6.352, 4.759, 22.104], [4.671, 5.545, 14.508], [4.604, 8.597, 21.617], [1.792, 1.985, 17.552], [2.713, 1.808, 19.872], [2.706, 0.385, 18.3], [6.759, 7.405, 18.828], [8.239, 9.922, 17.863], [9.793, 2.144, 19.22], [8.104, 7.345, 23.2], [1.033, 4.402, 17.697], [9.848, 3.385, 23.578], [6.918, 3.496, 15.464], [4.152, 9.227, 15.502], [1.099, 7.346, 23.201], [9.634, 7.433, 19.138], [9.849, 6.193, 23.629], [9.853, 10.007, 22.102], [9.852, 0.942, 23.63], [1.1, 5.873, 21.813], [4.553, 2.821, 19.589], [8.208, 4.854, 18.168], [5.507, 9.955, 14.02], [1.07, 3.048, 19.382], [2.852, 3.387, 23.58], [1.102, 2.092, 23.207], [2.351, 8.925, 14.931], [9.355, 6.891, 16.426], [4.358, 6.588, 18.458], [3.162, 5.17, 15.926], [7.893, 9.045, 15.017], [10.164, 0.15, 15.066], [9.798, 9.157, 16.499], [7.293, 2.427, 17.129], [7.408, 1.245, 14.44], [1.47, 6.831, 18.47], [1.002, 2.369, 14.478], [9.582, 1.861, 14.26], [2.548, 2.944, 15.783], [2.856, 5.408, 17.98], [1.623, 0.133, 13.884], [4.674, 1.591, 13.394], [5.147, 7.403, 15.202], [4.717, 8.493, 19.333], [6.033, 10.393, 16.337], [8.721, 3.554, 14.647], [7.458, 6.873, 15.167]]}, "notes_on_the_results": {"known_limit": "Where our DFT code holds a lanthanide's 4f shell in the core, it uses pslibrary's PAW files with an added f projector. That projector was set by agreement with VASP, so a repeat in VASP isn't wholly independent. "}, "run_times": ["melt and quench of 2 cells with the learned potential PET-MAD, 64 runs (165 atoms): 2,145 to 5,283 s each on 4 vCPUs (AMD EPYC, Intel Xeon).", "r²SCAN relaxation in our DFT code, 126 runs (165 atoms): 118 to 1,327 s each on 16 vCPUs (AMD EPYC, Intel Xeon).", "HSE06 single point in our DFT code, 4 runs (165 atoms): 868 to 1,175 s each on 16 vCPUs (AMD EPYC, Intel Xeon)."]}